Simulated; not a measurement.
{"formula": "TlEuMo2O8", "space_group": "P4/nnc", "property": "lattice thermal conductivity", "of": {"temperature_K": 300}, "method": {"name": "the phonons' Boltzmann equation with three-phonon, four-phonon and isotope scattering but none by spins, and wave-like tunnelling between branches, on forces from r²SCAN", "program": "The DFT code, phono3py 4.13 and FourPhonon 1.3, with our own scripts for the force constants", "known_error": "In our test of r²SCAN near 300 K on 7 crystals with such strongly damped phonons, it was typically a factor of 1.4 from the measured value, and mostly too low. None of those was a metal or a magnet, or held hydrogen."}, "notes": ["The crystal is taken as perfectly ordered, and any mixing of its elements on one kind of site, as in a solid solution, would usually lower the conductivity, and greatly if their masses differ widely.", "The conductivity is a mean over directions, for the perfect lattice as it is at 0 K, whether or not that survives to this temperature.", "The force constants were fitted to the forces in 58 randomly displaced supercells, with Born charges found by perturbation theory with PBEsol+U, on the crystal as relaxed in that, with a U of 8.8 eV on Eu and 4.38 eV on Mo.", "The forces are those of the ferromagnetic state that was calculated, at 0 K. Heat that the spins carry is left out, and so is their scattering of phonons. That scattering would lower the lattice's part, above all where the spins are disordered. In our test at 300 K, MnF₂, MnO and MnTe, and NiO and Fe₂O₃ with a U, came out at 0.7 to 1.4 times their measured conductivities, but Cr₂O₃ at 3.4 times.", "The strongest bonds set the cubic forces' share, which says little of a loosely held atom.", "The carriers' medians are weighted by the heat that each mode carries, and that of the free path needn't be the product of the other two. These medians follow whichever modes still carry the heat, so more scattering can raise them.", "Branches are counted from the lowest at each wavevector.", "The phonons' mesh has 245 wavevectors, and a listed mode's share of the heat is that of all its equivalent wavevectors together. The modes nearest Γ also stand for the longer waves that the mesh misses, so their shares, and those of the lowest frequencies, depend on the mesh. The four-phonon rates are sampled at random, so the lifetime and share of a mode that is scattered mostly that way can be far off.", "Tunnelling between branches is in the conductivity, and is left out of the shares of the heat and of the medians.", "The heat capacity and the diffusivity too are the vibrations' alone.", "Wavevectors q are in the reciprocal axes of the conventional cell.", "The vibrations are calculated without spin–orbit coupling, which can shift them with such heavy atoms.", "The remaining notes are on the crystal's structure and ground state.", "r²SCAN puts Eu's filled 4f levels too high, which narrows the gap of a compound of divalent Eu or closes it, and its volume can be 5% too small. It also binds trivalent Eu too weakly, by about 0.6 eV for each Eu atom beyond its usual error, in our test against measurement.", "Beside the open 4f shell of trivalent Ce, Eu or Yb, the gap in r²SCAN usually opens at the 4f levels, and was 4 to 8 times too narrow in our tests on five oxides.", "r²SCAN can choose the wrong magnetic order, or give one to a crystal that really has none."], "caution": "Some of these results are doubtful; see the notes after them.", "values": {"conductivity_W_per_m_K": 1.1, "conductivity_by_axis_W_per_m_K": {"a": 1.0, "b": 1.0, "c": 1.2}, "isotopically_pure_conductivity_W_per_m_K": 1.1, "conductivity_in_100_nm_grains_W_per_m_K": 1.0, "conductivity_by_axis_within_one_100_nm_grain_W_per_m_K": {"a": 0.93, "b": 0.93, "c": 1.1}, "frequency_below_which_heat_is_carried_in_100_nm_grains_cm-1": {"50%": 93, "90%": 327}, "percent_of_heat_by_the_lowest_three_branches_in_100_nm_grains": 24, "lattice_thermal_diffusivity_mm2_per_s": 0.52, "isochoric_heat_capacity_MJ_per_m3_K": 2.07, "heat_carriers": {"median_free_path_nm": 2.6, "median_speed_km_per_s": 1.5, "median_lifetime_ps": 1.7, "percent_of_heat_capacity_that_carries_half_the_heat": 4.2}, "frequency_below_which_heat_is_carried_cm-1": {"50%": 78, "90%": 321}, "percent_of_heat_by_frequency_cm-1": {"0 to 50": 36, "50 to 100": 25, "100 to 150": 18, "150 to 200": 6, "200 to 250": 1, "250 to 300": 2, "300 to 350": 6, "350 to 400": 4, "over 400": 3}, "percent_of_heat_by_branch": {"1": 15, "2": 9, "3": 6, "4": 1, "5": 0, "6": 0, "7 to 72": 67}, "modes_that_carry_the_most_heat": [{"branch": 1, "at": "q = (1/7, 0, 0)", "equivalent_wavevectors": 4, "frequency_cm-1": 16, "speed_km_per_s": 1.8, "lifetime_ps": 45, "percent_of_heat": 7.0}, {"branch": 3, "at": "q = (0, 0, 1/5)", "equivalent_wavevectors": 2, "frequency_cm-1": 27, "speed_km_per_s": 3.2, "lifetime_ps": 18, "percent_of_heat": 3.9}, {"branch": 1, "at": "q = (1/7, 0, 1/5)", "equivalent_wavevectors": 8, "frequency_cm-1": 19, "speed_km_per_s": 1.5, "lifetime_ps": 18, "percent_of_heat": 3.1}, {"branch": 2, "at": "q = (1/7, 0, 0)", "equivalent_wavevectors": 4, "frequency_cm-1": 18, "speed_km_per_s": 2.3, "lifetime_ps": 11, "percent_of_heat": 2.6}, {"branch": 2, "at": "q = (1/7, 0, 1/5)", "equivalent_wavevectors": 8, "frequency_cm-1": 22, "speed_km_per_s": 1.6, "lifetime_ps": 11, "percent_of_heat": 2.2}, {"branch": 3, "at": "q = (1/7, 0, 0)", "equivalent_wavevectors": 4, "frequency_cm-1": 25, "speed_km_per_s": 2.8, "lifetime_ps": 5.4, "percent_of_heat": 2.0}, {"branch": 2, "at": "q = (0, 0, 1/5)", "equivalent_wavevectors": 2, "frequency_cm-1": 17, "speed_km_per_s": 2.2, "lifetime_ps": 19, "percent_of_heat": 1.9}, {"branch": 1, "at": "q = (0, 0, 1/5)", "equivalent_wavevectors": 2, "frequency_cm-1": 17, "speed_km_per_s": 2.2, "lifetime_ps": 19, "percent_of_heat": 1.9}], "heat_capacity_weighted_anharmonic_linewidth_percent_of_frequency": 4.6, "cubic_forces_at_classical_thermal_displacements_percent_of_harmonic": 15, "four_phonon_percent_of_heat_carrying_phonons_scattering": 16, "tunnelling_percent_of_conductivity": 31}, "structure": {"origin_choice": 2, "cell": {"a": 6.261, "c": 9.482}, "sites": [["Tl", "2a", 0.25, 0.25, 0.25], ["Eu", "2b", 0.25, 0.25, 0.75], ["Mo", "4d", 0.25, 0.75, 0], ["O", "16k", 0.0537, 0.637, 0.1116]], "relaxed_in": "r²SCAN", "starting_structure": "a calculated one from the Materials Project"}, "ground_state": {"method": "r²SCAN", "program": "dft", "energy_above_hull_meV_per_atom": 0, "magnetic_order": "ferromagnetic", "kind_of_order_is_decided_in_this_method": false}, "notes_on_the_results": {"notes": ["The conductivity would be 18% higher without four-phonon scattering, and unchanged in the relaxation-time approximation.", "Our own correction for the longest sound waves, which phono3py's mesh samples poorly, gives 7% of the conductivity.", "The grains' walls are taken to scatter every phonon. The conductivity in grains includes 0.34 W/(m K) of tunnelling, which was calculated again with the walls' scattering added to the modes' widths. The values by axis within one grain include tunnelling.", "Tunnelling isn't calculated again for the mean values without four-phonon scattering and with one isotope of each element, but is held at 0.34 W/(m K).", "By the fitted force constants, the lowest optical mode at Γ is 32 cm⁻¹, moving the atoms mostly perpendicular to c, with 99% of its kinetic energy on Tl; and the lowest mode of the waves that double the cell, at M, is 25 cm⁻¹, with 75% of its kinetic energy on Tl and 13% on Mo. Under 40 cm⁻¹ the fit can be off by tens of cm⁻¹, and can hide a weak instability. A mode can be low because its atoms are heavy, so these shares needn't show which atom is held most loosely.", "At 300 K its phonons are strongly damped. Heat then also shifts their frequencies, which is left out, and can change the value by a third or more.", "A separate calculation of its harmonic spectrum, by frozen waves, found no imaginary mode at its own wavevectors.", "The remaining notes are on the crystal's structure and ground state.", "Its Eu has a moment of about 6 μB, which marks it as trivalent, or nearly so. The real trivalent ion has no moment in its ground state, since its orbital moment, which is left out here, cancels its spin. r²SCAN also puts its one empty majority-spin 4f level at or just above the Fermi level, which closes any real gap or makes it far too narrow.", "The magnetic order is undecided, since the lowest states are too close to rank with confidence.", "The gap depends on the order: in r²SCAN and on the same k-points, another state, with opposed spins and no net moment, has a gap that is 0.16 eV wider."]}, "run_times": {"this_property": ["Drawing of randomly displaced supercells: 2 s on 4 vCPUs (AMD EPYC).", "r²SCAN single point, 62 runs (spin-polarised): from 74 s (72 atoms, 18 k-points) to 11 min (120 atoms, 48 k-points) on 16 vCPUs, summing to 3.2 h.", "PBEsol+U single point, 4 runs (24 atoms, spin-polarised): from 10 s (18 k-points, light settings) to 24 s (36 k-points) on 4 vCPUs (AMD EPYC), summing to 66 s.", "PBEsol+U search for the lowest filling of the orbitals, 2 runs (24 atoms, 8 k-points, spin-polarised, light settings): 9 to 66 s each on 4 vCPUs (AMD EPYC).", "PBEsol+U relaxation, 2 runs (24 atoms, spin-polarised): 17 s (36 k-points, 7 steps) and 19 s (100 k-points, 2 steps) on 16 vCPUs (AMD EPYC).", "PBEsol+U single point with band energies (24 atoms, 100 k-points, bands at 43 k-points, spin-polarised): 27 s on 16 vCPUs (AMD EPYC).", "PBEsol+U single point with band energies (24 atoms, 100 k-points, bands at 6 k-points, spin-polarised): 35 s on 4 vCPUs (AMD EPYC).", "PBEsol+U DFPT permittivity and Born charges with their ground state (24 atoms, 36 k-points, 144-point k-mesh for the field's response in a reduced basis, spin-polarised): 3.5 min on 16 vCPUs (AMD EPYC).", "phono3py and FourPhonon, phonon Boltzmann transport with three-phonon scattering and randomly sampled four-phonon processes, after a fit of force constants to given forces (24 atoms, 245 three-phonon q-points): 3.1 min on 16 vCPUs (AMD EPYC).", "Together these used 53 vCPU-hours."]}}